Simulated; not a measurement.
{"formula": "UCrGa2", "space_group": "P2_1/m", "property": "orbital make-up of the electronic states", "method": {"name": "r²SCAN, with Löwdin's projections of the states", "program": "our DFT code", "known_error": "In our tests on 61 crystals, our DFT code and VASP agreed within 0.05 eV on a centre and 1 point on a share nine times in ten, but another choice of orbitals often changes a share by 10 to 60% of itself, and typically moves a centre by 0.1 eV, or by 0.3 for an early metal's d and 0.7 for a metal's p."}, "notes": ["Our DFT code projects the states on free atoms' orbitals, made orthogonal by Löwdin's method, and our own script averages over energy, so counts and shares are approximate.", "A shell's centre is the mean energy of the middle 80% of its filled states, over all its element's atoms, and its marks are the means around their 10% and 90% points. Its count includes its share of the bonds, so a formally empty shell has one too.", "Energies are from the Fermi level, and states are counted down to −12 eV, or −17 for U 6d, Cr 3d, Ga 4s and Ga 4p. A shell may have gaps between its marks, so its centre is a mean and needn't be a level. Weight in a distant band can pull a mark far out, and the centre too.", "In reality the 5f states of U are much changed by spin–orbit coupling and by correlation, which are left out, so their figures are only a rough guide.", "Densities of states are of both spins, and are converged to about 5%, except beside narrow peaks and in dips. Those at the Fermi level are averaged over about 0.1 eV, so beside a steep edge they take in its tail.", "The rest of the states lies in shells that aren't named, such as most elements' outer s, or in no orbital, as between the atoms. Most metals' empty p shells aren't projected on, so their neighbours' counts and shares take in part of that weight.", "The d shell of U is wide enough to take in part of the neighbours' states, so its weight in the filled states and at the Fermi level can be too high.", "The remaining notes are on the crystal's structure and ground state.", "r²SCAN puts the magnetic metals Cr, Fe and Co too low in energy beside many of their compounds, so one that has been made can seem unstable, most of all where that element is among its competing phases.", "A partly filled 5f shell has several states in r²SCAN, and a calculation can end in one that is up to 0.1 eV per atom above the lowest, with another gap and another ranking of the magnetic orders. In our tests, r²SCAN's volumes for metals with moments on uranium ran from 4% too small to 7% too large.", "DFT can miss strong correlation in the 5f bands of uranium, so the real states at the Fermi level may be quite different.", "r²SCAN can give a metal moments that are too large, or that the real one lacks, and can choose the wrong order."], "caution": "The crystal's structure or ground state is in some doubt; see the notes after the results.", "values": {"filled_shells": {"U 6d": {"electrons_per_atom": 2.9, "centre_eV": -3.2, "lower_mark_eV": -7.4, "upper_mark_eV": -1.0}, "U 5f": {"electrons_per_atom": 3.1, "centre_eV": -1.11, "lower_mark_eV": -2.7, "upper_mark_eV": -0.2}, "Cr 3d": {"electrons_per_atom": 5.2, "centre_eV": -1.93, "lower_mark_eV": -3.8, "upper_mark_eV": -0.6}, "Ga 4s": {"electrons_per_atom": 0.9, "centre_eV": -7.14, "lower_mark_eV": -9.3, "upper_mark_eV": -3.5}, "Ga 4p": {"electrons_per_atom": 2.0, "centre_eV": -3.24, "lower_mark_eV": -7.3, "upper_mark_eV": -1.1}}, "states_at_the_fermi_level_per_eV_per_atom": 0.34, "mean_states_per_eV_per_atom_in_ranges_from_the_fermi_level": {"−1.5 to 0 eV": 0.9, "−0.3 to 0 eV": 0.82, "0 to 0.3 eV": 0.68, "0 to 1.5 eV": 1.16}, "shares_at_the_fermi_level_percent": {"U 5f": 57, "Cr 3d": 21, "U 6d": 10, "Ga 4p": 8, "Ga 4s": 2, "the rest": 3}, "states_at_the_fermi_level_per_eV_per_atom_of_its_element": {"U 6d": 0.14, "U 5f": 0.78, "Cr 3d": 0.28, "Ga 4s": 0.013, "Ga 4p": 0.057}}, "structure": {"cell": {"a": 4.603, "b": 6.525, "c": 4.837, "beta": 110.56}, "sites": [["U", "2e", 0.0332, 0.25, 0.1164], ["Cr", "2e", 0.881, 0.25, 0.6617], ["Ga", "4f", 0.3929, 0.0492, 0.7172]], "relaxed_in": "r²SCAN", "starting_structure": "a calculated one from the Alexandria database"}, "ground_state": {"method": "r²SCAN", "program": "our DFT code", "energy_above_hull_meV_per_atom": 96, "magnetic_order": "antiferromagnetic"}, "notes_on_the_results": {"notes": ["Within 1.5 eV of the Fermi level the density of states, per eV and atom and averaged over about 0.1 eV, is highest (1.66) at the upper end of that range. Within 1.5 eV of the Fermi level it is lowest (0.34) at the Fermi level.", "The remaining notes are on the crystal's structure and ground state.", "The ground state's moments on uranium are the spins alone, without the orbital moments that spin–orbit coupling brings. The real moments on uranium, and their order, may be quite different, and in many such metals they vanish.", "Spin–orbit coupling takes the ground state's density of states at the Fermi level from 0.34 to 0.50 per eV per atom. So large a change may come from a sharp peak, and is then unreliable."]}, "run_times": {"this_property": ["Our DFT code, r²SCAN single point with density of states (16 atoms, 192 k-points, 1,200-point k-mesh for the density of states, spin-polarised): 4.1 min on 16 vCPUs (Intel Xeon)."]}}